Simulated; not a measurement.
{"formula": "CdZnO2", "space_group": "Pna2_1", "property": "point defect", "of": {"defect": "Pr on Cd's site"}, "method": {"name": "r²SCAN supercell at one k-point, searched from several starting structures in PBEsol, relaxed in VASP, given its energies by single points in our DFT code, corrected for its size, and set against HSE06's band edges, with the 4f electrons of Pr held in the core, as many as Pr³⁺ has", "program": "VASP 6.6.1 for the supercells' structures, with our DFT code for their energies, our DFT code for the band edges and the permittivity, and pydefect 0.10.1 for the correction", "known_error": "This sort of defect wasn't checked systematically, but donors' levels deeper than 0.1 eV were 0.4 eV from measured ones on average, and anion vacancies' 0.6 eV; any level at which the 4f shell of Pr gains or loses an electron is missing, and so is any charge that needs one; formation energies were 0.5 eV off for Schottky and Frenkel pairs, nearly all in halides, and a like calculation of neutral oxygen vacancies was 0.8 eV off. All those tests but the oxygen vacancies' had VASP's energies for the supercells, and not our DFT code's. The cells weren't relaxed again in our DFT code, which would usually change the energies only slightly."}, "notes": ["Only the nearest neighbours are listed, so longer bonds may be left out.", "The remaining notes are on the crystal's structure and ground state.", "The gap of an oxide of Zn, Cd, In or tetravalent Sn in r²SCAN is often half the real one."], "caution": "Some of these results are doubtful; see the notes after them.", "structure": {"cell": {"a": 5.896, "b": 6.891, "c": 5.452}, "sites": [["Cd", "4a", 0.0898, 0.1229, 0], ["Zn", "4a", 0.0765, 0.6266, 0.0028], ["O", "4a", 0.0614, 0.6076, 0.3634], ["O", "4a", 0.1004, 0.1423, 0.4069]], "relaxed_in": "r²SCAN", "starting_structure": "a calculated one from the Alexandria database"}, "values": {"host_band_gap_eV": 1.6, "stable_charges": [1, 0], "further_charges_may_be_stable": true, "transition_levels": [{"charges": "+1/0", "above_valence_band_eV": 1.58, "below_conduction_band_eV": 0.02, "kind": "shallow donor"}], "formation_energy_with_fermi_level_at_valence_band_top_eV": {"+1": -1.65, "0": -0.07}, "formation_energy_with_fermi_level_in_mid_gap_eV": -0.85, "growth_for_these_energies": {"favours_the_defect": "most", "chemical_potentials_from_elements_at_0_K_eV": {"Pr": -5.1, "Cd": 0.0}, "in_equilibrium_with": ["the phases into which the crystal would decompose, in its place", "elemental Cd", "solid CdO from the Materials Project", "solid Pr₂O₃ from the Materials Project"]}}, "ground_state": {"method": "r²SCAN", "program": "our DFT code", "energy_above_hull_meV_per_atom": 41, "magnetic_order": "none"}, "notes_on_the_results": {"notes": ["Charges from +1 to −1 were calculated, in a supercell of 64 atoms whose images lie 10.6 Å apart. There, at one mean-value k-point, away from Γ, VASP relaxed ten defect structures with PBEsol, and then, with r²SCAN, the best at each charge that the defect held. A relaxation stops, often at its first step in the second functional, once it is predicted to gain under 4 meV more in the first or 8 meV in the second, and that gain is counted. One that runs out of steps may have up to 50 meV left. The size correction (after Kumagai and Oba) uses a static permittivity of 10.1 to 11.1 by axis, from our DFT code's perturbation theory with r²SCAN. That functional gives this crystal a direct gap of only 0.48 eV, so the permittivity is a rough one, from a coarse k-mesh that avoids the points of high symmetry.", "Aligned by the mean electrostatic potential, HSE06's valence-band top lies 0.81 eV below r²SCAN's, and its conduction-band bottom 0.32 eV above r²SCAN's, whose gap is 0.47 eV with the supercell's settings. Unless it is said below, a deep level stays put while those edges move, so its depth changes by that edge's shift.", "The formation energies and levels are from single points in our DFT code with r²SCAN, at the same k-point, on the structures that VASP relaxed: the perfect cell's and the defect's at a charge of +1. The elements' energies are our DFT code's too, as the chemical potentials are. The structures, the spins, the orbitals that decide which states count and the band masses are VASP's. So are r²SCAN's own gap and band edges above. Our DFT code holds the 4f electrons of Pr in the core too, with an f projector that was set by agreement with VASP.", "The level (+1/0) is shallow: no deeper state of its electron was found by a search that began in PBEsol, and a hydrogen-like model with a calculated band mass of 0.13 free-electron masses binds it by roughly 0.017 eV.", "At a charge of +1, it has 4 O at 2.26 to 2.31 Å, where Cd had 4 O at 2.19 to 2.22 Å.", "The competing phases have Pr only as trivalent, so a real phase with another valence could raise the defect's least cost. These energies put the crystal 41 meV per atom above its competing phases of other formulas, so it is taken as level with them, which narrows the chemical potentials' range or fixes them.", "The 4f electrons of Pr are held in the core, so any band edge, level or trapping that they would bring is left out. At a charge of −1 the extra electrons spread widely from each of the search's usual starting structures that settled in PBEsol, whose conduction band lies too low. So four distorted starting structures were relaxed again at a k-point where that band lies 0.91 eV higher. None gave a settled structure with those electrons localised in the gap. A DX centre isn't ruled out.", "O₂ is taken as no richer than at 1000 K and 1 bar, and all else is at 0 K. When neutral it costs about nothing, so it mixes freely with the host.", "The remaining notes are on the crystal's structure and ground state.", "Learned potentials relaxed some other structures of this formula and put them higher, and DFT didn't calculate them, so one may still be lower."]}, "run_times": {"this_property": ["Our DFT code, r²SCAN single point (16 atoms, 48 k-points): 11 s on 4 vCPUs (AMD EPYC).", "Our DFT code, HSE06 single point (16 atoms, 90 k-points): 1.8 min on 16 vCPUs (AMD EPYC).", "Our DFT code, r²SCAN single point with band energies (16 atoms, 108 k-points, bands at 4 k-points): 20 s on 4 vCPUs (AMD EPYC).", "Our DFT code, r²SCAN DFPT permittivity and Born charges with their ground state (16 atoms, 32 k-points): 2.6 min on 16 vCPUs (AMD EPYC).", "Our DFT code, r²SCAN DFPT Γ-point phonons with their ground state (16 atoms, 32 k-points): 14 min on 16 vCPUs (AMD EPYC).", "pydefect, finite-size charge corrections, 9 runs: 2 to 3 s each on 4 vCPUs, summing to 21 s.", "Our DFT code, r²SCAN single point (64 atoms, 1 k-point, charged cell): 23 s on 16 vCPUs (Intel Xeon).", "Our DFT code, r²SCAN single point (64 atoms, 1 k-point): 25 s on 4 vCPUs (Intel Xeon).", "Its runs, timed or not, include those on the perfect crystal, and any on an element, but not those behind its hull of competing phases."]}}